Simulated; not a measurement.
{"formula": "PbBrCl", "space_group": "Pnma", "property": "electric field gradients and quadrupole couplings", "method": {"name": "r²SCAN+rVV10", "program": "dft", "known_error": "In our tests on 74 crystals, 83 quadrupole couplings of various elements lay typically 10% from the measured ones, and within 25% four times in five, though small ones can be far off."}, "notes": ["The gradients are for atoms at rest. Vzz is the tensor's principal value of largest size. A coupling is the size of eQVzz/h, for the isotope's tabulated quadrupole moment Q (Stone, IAEA, INDC(NDS)-0833, 2021).", "Spin–orbit coupling is left out, which can move the gradients at and beside Pb. In our tests it moved some heavy elements' by next to nothing, and Bi's in Bi₂Se₃ by over half.", "We haven't compared a gradient at Pb with measurement, so the known error doesn't cover it.", "The remaining notes are on the crystal's structure and ground state.", "Without spin–orbit coupling, the gap in r²SCAN+rVV10 of a halide of Tl or Pb is typically about 10% too narrow.", "With spin–orbit coupling a gap in r²SCAN+rVV10 is usually too narrow, so it needn't be nearer the real one than the gap without."], "caution": "The crystal's structure or ground state is in some doubt; see the notes after the results.", "structure": {"cell": {"a": 7.755, "b": 4.572, "c": 9.179}, "sites": [["Pb", "4c", 0.247, 0.25, 0.1045], ["Br", "4c", 0.4719, 0.25, 0.8318], ["Cl", "4c", 0.3585, 0.25, 0.4318]], "relaxed_in": "r²SCAN+rVV10", "starting_structure": "a calculated one from the Materials Project"}, "values": {"sites": {"Pb": {"Vzz_1e21_V_per_m2": 2.0, "asymmetry": 0.35}, "Br": {"Vzz_1e21_V_per_m2": 2.1, "asymmetry": 0.71, "isotope": "79Br", "quadrupole_coupling_size_MHz": 15.7, "highest_NQR_line_MHz": 8.49}, "Cl": {"Vzz_1e21_V_per_m2": -3.38, "asymmetry": 0.28, "Vzz_axis": "at 87° to its shortest bond (to Pb)", "isotope": "35Cl", "quadrupole_coupling_size_MHz": 6.68, "highest_NQR_line_MHz": 3.38}}}, "ground_state": {"method": "r²SCAN+rVV10", "program": "dft", "energy_above_hull_meV_per_atom": 0, "magnetic_order": "none"}, "notes_on_the_results": {"notes": ["By Löwdin's projections, Cl's p orbital along the axis of Vzz holds 1.86 electrons, and the two across it 1.80 each on average. These counts move charge from anions to cations, so they compare only between sites with like neighbours, and to about 0.03 electron. In our tests an imbalance of under 0.2 electron followed the gradient poorly.", "The remaining notes are on the crystal's structure and ground state.", "Learned potentials relaxed some other structures of this formula and put them higher, and DFT didn't calculate them, so one may still be lower."]}, "run_times": {"this_property": ["r²SCAN+rVV10 single point with electric field gradients (12 atoms, 112 k-points): 20 s on 4 vCPUs (AMD EPYC).", "r²SCAN+rVV10 single point (12 atoms, 112 k-points): 22 s on 4 vCPUs (AMD EPYC).", "Together these used 2.8 vCPU-minutes."]}}